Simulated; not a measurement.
{"formula": "SrCaAu4", "space_group": "Immm", "property": "band gap", "method": {"name": "HSE06, without phonons or spin–orbit coupling", "program": "dft", "known_error": "In our tests HSE06 closed several narrow gaps, of up to 0.3 eV, and an optical one of 0.75 eV. A zero can also be false where the real crystal has a lower symmetry."}, "values": {"band_gap_eV": 0.0, "band_gap_with_spin_orbit_eV": null}, "structure": {"cell": {"a": 4.587, "b": 7.494, "c": 8.386}, "sites": [["Sr", "2a", 0, 0, 0], ["Ca", "2d", 0.5, 0, 0.5], ["Au", "8l", 0, 0.2265, 0.3369]], "relaxed_in": "r²SCAN", "starting_structure": "a calculated one from the Alexandria database"}, "ground_state": {"method": "r²SCAN", "program": "dft", "energy_above_hull_meV_per_atom": 15, "band_gap_eV": 0.0, "band_gap_with_spin_orbit_eV": 0.0, "magnetic_order": "none"}, "notes_on_the_results": {"notes": ["HSE06 with spin–orbit coupling wasn't run, since so plain a metal would have no gap with it either.", "The remaining notes are on the crystal's structure and ground state.", "Another structure of this formula, one built by analogy with a form of BaCaAu₄, in space group P6/mmm, lies 10 meV per atom below the crystal."]}, "run_times": {"this_property": ["HSE06 single point with band energies (6 atoms, 144 k-points, bands at 7 k-points): 24 s on 16 vCPUs (AMD EPYC)."]}}